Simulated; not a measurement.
{"formula": "Y4Rh2InGe4", "space_group": "C2/m", "property": "electric field gradients and quadrupole couplings", "method": {"name": "r²SCAN", "program": "dft", "known_error": "In our tests on 74 crystals, 83 quadrupole couplings of various elements lay typically 10% from the measured ones, and within 25% four times in five, though small ones can be far off."}, "notes": ["The gradients are for atoms at rest. Vzz is the tensor's principal value of largest size. A coupling is the size of eQVzz/h, for the isotope's tabulated quadrupole moment Q (Stone, IAEA, INDC(NDS)-0833, 2021). A site's number counts its element's sites in the structure's order.", "Spin–orbit coupling is left out, which can move the gradients at and beside In. In our tests it moved some heavy elements' by next to nothing, and Bi's in Bi₂Se₃ by over half."], "caution": "Some of these results are doubtful; see the notes after them.", "values": {"sites": {"Y1": {"Vzz_1e21_V_per_m2": -4.68, "asymmetry": 0.65}, "Y2": {"Vzz_1e21_V_per_m2": 4.83, "asymmetry": 0.91}, "Rh": {"Vzz_1e21_V_per_m2": 4.29, "asymmetry": 0.41}, "In": {"Vzz_1e21_V_per_m2": -6.75, "asymmetry": 0.48, "Vzz_axis": "along b", "isotope": "115In", "quadrupole_coupling_size_MHz": 126, "highest_NQR_line_MHz": 20.6}, "Ge1": {"Vzz_1e21_V_per_m2": -9.17, "asymmetry": 0.65, "isotope": "73Ge", "quadrupole_coupling_size_MHz": 43.5, "highest_NQR_line_MHz": 6.99}, "Ge2": {"Vzz_1e21_V_per_m2": 9.98, "asymmetry": 0.19, "isotope": "73Ge", "quadrupole_coupling_size_MHz": 47.3, "highest_NQR_line_MHz": 7.86}}}, "structure": {"cell": {"a": 15.745, "b": 4.263, "c": 7.027, "beta": 106.99}, "sites": [["Y", "4i", 0.3459, 0, 0.0697], ["Y", "4i", 0.4124, 0, 0.6161], ["Rh", "4i", 0.2194, 0, 0.6259], ["In", "2a", 0, 0, 0], ["Ge", "4i", 0.0646, 0, 0.658], ["Ge", "4i", 0.2009, 0, 0.2555]], "relaxed_in": "r²SCAN", "starting_structure": "a guess, made by putting other elements into another crystal's structure, and relaxing or resizing it with learned potentials"}, "ground_state": {"method": "r²SCAN", "program": "dft", "energy_above_hull_meV_per_atom": 0, "magnetic_order": "none"}, "notes_on_the_results": {"notes": ["By Löwdin's projections, In's p orbital along the axis of Vzz holds 0.90 electrons, and the two across it 0.69 each on average. These counts move charge from anions to cations, so they compare only between sites with like neighbours, and to about 0.03 electron. In our tests such counts followed large changes of a gradient, but not always those of about 10%.", "At Y1, Y2, Rh, Ge1 and Ge2, a coarser mesh of k-points may change the gradient by up to a quarter, or by 0.04 × 10²¹ V/m² where it is small.", "Where the asymmetry is near 1, Vzz's sign and axis say little."]}, "run_times": {"this_property": ["r²SCAN single point with electric field gradients, 2 runs (11 atoms): 14 s (432 k-points) and 24 s (960 k-points) on 16 vCPUs (AMD EPYC).", "r²SCAN single point (11 atoms, 432 k-points): 21 s on 16 vCPUs (AMD EPYC).", "Together these used 16 vCPU-minutes."]}}